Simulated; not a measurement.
{"formula": "BaBi6O4(PO4)4", "space_group": "P-1", "property": "elastic stiffness", "method": {"name": "r²SCAN, from the stresses under strains of about 1% with the atoms relaxed, at 0 K", "program": "dft", "known_error": "In our tests of r²SCAN on semiconductors and insulators without moments, the bulk modulus was typically 6% from the measured one (167 crystals), and the shear modulus 4%, mostly too high (57)."}, "notes": ["The constants are the independent ones, in Voigt's notation, with x along a and y in the plane of a and b.", "The first three moduli are a polycrystal's, as Hill's means of Reuss's and Voigt's bounds, and they give the sound speeds and the Debye temperature. The hydrostatic bulk modulus is a single crystal's, in the limit of zero pressure. The minimum conductivity is Cahill's estimate of what vibrations alone would carry in the same solid fully disordered, at high temperature, and isn't the crystal's.", "An elastically stable crystal can still have unstable vibrations.", "The values leave out spin–orbit coupling.", "The remaining notes are on the crystal's structure and ground state.", "With spin–orbit coupling a gap in r²SCAN is usually too narrow, so it needn't be nearer the real one than the gap without."], "structure": {"cell": {"a": 7.075, "b": 7.676, "c": 9.205, "alpha": 107.59, "beta": 92.55, "gamma": 111.82}, "sites": [["Ba", "1a", 0, 0, 0], ["Bi", "2i", 0.2011, 0.6923, 0.6705], ["Bi", "2i", 0.3268, 0.1181, 0.5082], ["Bi", "2i", 0.4378, 0.7902, 0.0833], ["P", "2i", 0.0441, 0.2714, 0.7541], ["P", "2i", 0.3533, 0.408, 0.2632], ["O", "2i", 0.041, 0.7796, 0.4182], ["O", "2i", 0.1332, 0.8209, 0.1644], ["O", "2i", 0.1386, 0.2836, 0.2879], ["O", "2i", 0.1507, 0.5006, 0.8328], ["O", "2i", 0.1985, 0.1718, 0.7582], ["O", "2i", 0.3304, 0.902, 0.8994], ["O", "2i", 0.3634, 0.3384, 0.0897], ["O", "2i", 0.3925, 0.6314, 0.3204], ["O", "2i", 0.4411, 0.9676, 0.6326], ["O", "2i", 0.4828, 0.6243, 0.6434]], "relaxed_in": "r²SCAN", "starting_structure": "a measured one from the Crystallography Open Database"}, "values": {"bulk_modulus_GPa": 63.2, "shear_modulus_GPa": 35.9, "young_modulus_GPa": 90.5, "poisson_ratio": 0.26, "elastically_stable": true, "elastic_constants_GPa": {"C11": 134, "C12": 23.9, "C13": 47.0, "C22": 113, "C23": 44.2, "C33": 99.9, "C44": 46.5, "C55": 39.6, "C66": 29.2, "C14": 5.2, "C15": -22.6, "C16": -3.1, "C24": -3.1, "C25": 2.3, "C26": -3.0, "C34": -2.1, "C35": -4.2, "C36": 7.6, "C45": 5.8, "C46": 2.6, "C56": 5.9}, "density_g_per_cm3": 7.0, "hydrostatic_bulk_modulus_GPa": 62.3, "bulk_modulus_bounds_GPa": [62.3, 64.1], "shear_modulus_bounds_GPa": [33.2, 38.5], "universal_anisotropy_index": 0.82, "bulk_over_shear_modulus": 1.76, "young_moduli_along_x_y_z_GPa": [98.3, 90.9, 68.2], "linear_compressibilities_along_x_y_z_per_TPa": [5.17, 5.57, 5.31], "longitudinal_sound_speed_km_per_s": 3.98, "transverse_sound_speed_km_per_s": 2.26, "mean_sound_speed_km_per_s": 2.52, "debye_temperature_K": 311, "minimum_lattice_thermal_conductivity_W_per_m_K": 0.81}, "ground_state": {"method": "r²SCAN", "program": "dft", "energy_above_hull_meV_per_atom": 0, "magnetic_order": "none"}, "notes_on_the_results": {"notes": ["The remaining notes are on the crystal's structure and ground state.", "Without spin–orbit coupling, a wide gap in r²SCAN of an oxide of Bi is typically within about 10% of the measured edge of absorption."]}, "run_times": {"this_property": ["r²SCAN relaxation in a fixed cell for the elastic constants, 13 runs (31 atoms, 48 k-points): from 31 s (4 steps) to 73 s (8 steps) on 16 vCPUs (AMD EPYC), summing to 12 min."]}}